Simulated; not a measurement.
{"formula": "Sn(SO3)2", "space_group": "P2_1/c", "property": "doping limits", "method": {"name": "r²SCAN supercells of the charged native defects, at one k-point, corrected for their size, and set against HSE06's band edges", "program": "VASP 6.6.1, with our DFT code for the band edges and the permittivity, and pydefect 0.10.1 for the correction", "known_error": "Where two crystals' limits differed by 0.75 eV or more, the one with the lower value had reached the higher measured carrier density in 26 of 26 p-type pairs, mostly against three oxides, and 36 of 47 n-type ones, and in wide gaps the limits can be too hopeful by 0.7 eV or more."}, "notes": ["The limits are from vacancies of Sn, S and O; the vacancy of a whole SO₃ ion; interstitial Sn, S and O; the antisites O on S, O on Sn, S on O, Sn on O and Sn on S. Net charges are in brackets, with any spin. With its electrons paired, each is taken at its usual charges, or, if it has none, at growing charges of both signs, up to one that is too great for it, and beyond 4 only as far as its ions' full charges lead. Unpaired electrons are tried where one of those states has a level for them. A listed state needn't be the defect's stable one anywhere in the gap, and at a high charge may include carriers that the host traps beside it. No molecular ion was calculated as an interstitial. The supercell has 72 atoms, and its images lie 10.0 Å apart. There, at one mean-value k-point, away from Γ, VASP relaxed 119 defect structures with PBEsol, and then, with r²SCAN, each defect's best at each charge that it held. A relaxation stops, often at its first step in the second functional, once it is predicted to gain under 4 meV more in the first or 8 meV in the second, and that gain is counted. One that runs out of steps may have up to 50 meV left. The size correction (after Kumagai and Oba) uses a static permittivity of 5.1 to 9.1 by axis.", "A limit is the Fermi level at which the first of these native defects costs nothing, and says nothing of whether a dopant dissolves or is shallow.", "The remaining notes are on the crystal's structure and ground state.", "The gap in r²SCAN is typically 20 to 30% too narrow, by our tests."], "caution": "Some of these results are doubtful; see the notes after them.", "structure": {"cell": {"a": 4.734, "b": 8.421, "c": 7.083, "beta": 114}, "sites": [["Sn", "2a", 0, 0, 0], ["S", "4e", 0.3432, 0.1589, 0.7092], ["O", "4e", 0.0859, 0.0769, 0.7522], ["O", "4e", 0.2746, 0.1619, 0.2107], ["O", "4e", 0.3693, 0.6511, 0.581]], "relaxed_in": "r²SCAN", "starting_structure": "a guess, made by putting other elements into another crystal's structure, and relaxing or resizing it with learned potentials"}, "values": {"host_band_gap_eV": 4.38, "p_type_limit_above_valence_band_eV": 0.58, "n_type_limit_below_conduction_band_eV": null, "growth_for_these_limits": "the only one that competing phases leave", "are_only_lower_bounds": true}, "ground_state": {"method": "r²SCAN", "program": "our DFT code", "energy_above_hull_meV_per_atom": 53, "magnetic_order": "none"}, "notes_on_the_results": {"notes": ["Aligned by the mean electrostatic potential, HSE06's valence-band top lies 0.66 eV below r²SCAN's, and its conduction-band bottom 0.24 eV above r²SCAN's, whose gap is 3.48 eV with the supercell's settings. These values leave out spin–orbit coupling, which hardly changes the ground state's gap. The chemical potentials are bounded by the crystal's competing phases, calculated in our DFT code with r²SCAN at 0 K, and by O₂ at 1000 K and 1 bar, with free energies from CODATA and the NIST-JANAF tables. Any lower form of its own formula is ignored. These energies put the crystal 53 meV per atom above its competing phases of other formulas, so it is taken as level with them, which narrows the chemical potentials' range or fixes them. No growth is in equilibrium with so unstable a crystal. Its own atoms' chemical potentials are on average 0.05 eV higher than those that are used, and one element's may be many times that, which could shift a limit either way.", "p-type limit: 0.58 eV, counted from the valence-band top into the gap. With the Fermi level there, the O vacancy (2+) costs nothing. This is with chemical potentials, counted from the elements at 0 K, of −2.16 eV for Sn, 0.00 eV for S and −1.72 eV for O, in equilibrium with elemental S, solid SnO₂ from the Materials Project and solid Sn(SO₄)₂ from the Materials Project.", "In that growth, with the Fermi level at the valence-band top, the formation energies, in the order in which the donors would pin it, are −1.15 eV for the O vacancy (2+), −0.72 eV for the SO₃ vacancy (2+), −0.68 eV for S on O (2+), −0.89 eV for interstitial Sn (3+, spin 1/2), −1.10 eV for interstitial Sn (4+), −0.53 eV for interstitial Sn (2+), −0.93 eV for interstitial S (4+), −0.21 eV for the O vacancy (+, spin 1/2), −0.50 eV for Sn on O (4+), −0.37 eV for Sn on O (3+, spin 1/2), 0.38 eV for S on O (5+, spin 1/2), 2.06 eV for S on O (6+), 0.72 eV for Sn on O (2+), 0.64 eV for S on O (+, spin 1/2), 3.09 eV for O on Sn (3+, spin 1/2), 5.04 eV for O on Sn (4+), 1.48 eV for the SO₃ vacancy (+, spin 1/2), 3.96 eV for O on Sn (2+), 2.31 eV for interstitial Sn (+, spin 1/2), 2.75 eV for Sn on O (+, spin 1/2) and 5.50 eV for O on Sn (+, spin 1/2). Where a defect costs more at a greater charge, by these energies it never takes that charge with the Fermi level in the gap. For interstitial S (3+), a lower form of O on Sn (4+), S on O (4+), a lower form of S on O (6+) and Sn on O (6+) there is only a rough estimate from PBEsol, by which each would pin the Fermi level later. Around the O vacancy (2+), its nearest S (at first 1.54 Å away) moves about 0.9 Å outwards.", "n-type limit: not settled, since the whole cell rearranged around one form of S on O (2−) and S on O (4−), which might pin first. The structures that did settle put it at 0.66 eV or more, counted from the conduction-band bottom into the gap. With the Fermi level at that value, interstitial O (2−) costs nothing. This is in the same growth.", "In that growth, with the Fermi level at the conduction-band bottom, the formation energies, in the order in which the acceptors would pin it, are −1.32 eV for interstitial O (2−), −1.44 eV for the Sn vacancy (4−), −0.30 eV for interstitial O (−, spin 1/2), −0.29 eV for S on O (2−), −0.06 eV for the Sn vacancy (3−, spin 1/2), 0.14 eV for the S vacancy (4−), 0.46 eV for Sn on S (2−), 0.82 eV for the S vacancy (3−, spin 1/2), 3.03 eV for O on Sn (4−), 0.88 eV for S on O (−, spin 1/2), 2.93 eV for O on Sn (3−, spin 1/2), 1.31 eV for Sn on S (−, spin 1/2), 2.85 eV for Sn on O (2−), 4.71 eV for O on Sn (2−), 5.31 eV for O on S (2−), 4.09 eV for Sn on O (−, spin 1/2), 6.60 eV for O on Sn (−, spin 1/2) and 6.63 eV for O on S (−, spin 1/2). Where a defect costs more at a greater charge, by these energies it never takes that charge with the Fermi level in the gap. For O on S (4−), O on S (6−), a lower form of O on Sn (4−), O on Sn (6−), a lower form of Sn on O (2−) and Sn on O (4−) there is only a rough estimate from PBEsol, by which each would pin the Fermi level later. Interstitial O (2−) has 1 S at 1.41 Å, and one O atom has moved 1.3 Å towards it.", "HSE06 often falls short in a gap this wide. DD-RSH-CAM, a hybrid whose exact exchange follows the crystal's screening in r²SCAN, puts the band edges 6.5 eV apart, by our DFT code and without spin–orbit coupling. In oxides that is often 0.5 eV or more too wide. With its edges in place of HSE06's, the same defects would give a p-type limit of 1.84 eV. In our tests on four oxides and nitrides, published n-type limits lay within about 0.2 eV of DD-RSH-CAM's, and three p-type ones between the two hybrids'.", "O on S (2+) and O on S (+) are left out, since each doesn't hold that charge here, and takes electrons from the valence band or from distant atoms. Whether a defect holds a charge was tested only in PBEsol or r²SCAN, so a state that is left out might be held with the Fermi level between r²SCAN's band edge and HSE06's. The p-type limit lies beyond r²SCAN's own band edge, so such a state could pin the Fermi level sooner.", "A self-trapped hole in the perfect crystal, which isn't counted here, costs nothing with the Fermi level 1.05 eV above the valence-band top, so by this method it pins the Fermi level there first."]}, "run_times": {"this_property": ["Our DFT code, r²SCAN single point (18 atoms, 40 k-points): 17 s on 4 vCPUs (Intel Xeon).", "Our DFT code, HSE06 single point with band energies (18 atoms, 24 k-points, bands at 2 k-points): 40 s on 16 vCPUs (AMD EPYC).", "Our DFT code, r²SCAN single point with band energies (18 atoms, 72 k-points, bands at 4 k-points): 32 s on 4 vCPUs (Intel Xeon).", "Our DFT code, r²SCAN DFPT Γ-point phonons, permittivity and Born charges with their ground state (18 atoms, 40 k-points, further k-points of its own for the field's response): 29 s on 16 vCPUs (AMD EPYC).", "pydefect, finite-size charge corrections, 159 runs: 2 to 4 s each on 4 vCPUs, summing to 7.4 min.", "Our DFT code, r²SCAN DFPT permittivity and Born charges with their ground state (18 atoms, 40 k-points, further k-points of its own for the field's response): 18 s on 16 vCPUs (AMD EPYC).", "Our DFT code, RPA@r²SCAN dielectric matrix at one q-point with its ground state (18 atoms, 3 k-points, 1,076 empty bands, 150 eV screening cutoff): 17 s on 16 vCPUs (Intel Xeon).", "Our DFT code, DD-RSH-CAM single point (18 atoms, 24 k-points): 39 s on 16 vCPUs (Intel Xeon).", "Our DFT code, DD-RSH-CAM's screened stand-in single point with band energies (18 atoms, 24 k-points, bands at 2 k-points): 72 s on 16 vCPUs (Intel Xeon).", "Its runs, timed or not, include those on the perfect crystal, and any on an element, but not those behind its hull of competing phases."]}}